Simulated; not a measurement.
{"formula": "KAgPu2S4", "space_group": "Cmcm", "property": "refractive index and optical absorption", "method": {"name": "r²SCAN by independent particles, moved to HSE06's gap, without excitons, local fields, phonons or spin–orbit coupling", "program": "dft", "known_error": "We have no test on magnets, and in our tests on 54 other crystals with direct gaps over 1.2 eV, it missed the refractive index measured below the gap by 3% on average."}, "notes": ["Spin–orbit coupling, which is left out, splits a partly filled f shell, and may change the gap and this spectrum markedly.", "The onsets share the error of HSE06's gap. We have no test on such magnets, and in our tests on four magnetic dioxides of actinides HSE06 missed the measured gap by 0.3 eV on average.", "The remaining notes are on the crystal's structure and ground state.", "A partly filled 5f shell has several states in r²SCAN, and a calculation can end in one that is up to 0.1 eV per atom above the lowest, with another gap and another ranking of the magnetic orders.", "r²SCAN puts the filled 5f levels of plutonium too high and the empty ones too low, so the real gap may be much wider than r²SCAN's.", "r²SCAN can choose the wrong magnetic order, or give one to a crystal that really has none."], "caution": "Some of these results are doubtful; see the notes after them.", "values": {"refractive_index_at_long_wavelengths": 2.47, "electronic_permittivity": 6.11, "refractive_index_at_589_nm": 2.46, "refractive_index_at_589_nm_by_polarisation": {"along a": 2.32, "along b": 2.43, "along c": 2.68}, "birefringence_at_long_wavelengths": 0.141, "birefringence_at_589_nm": 0.361, "abbe_number": null, "onset_of_direct_absorption_at_1_per_μm_eV": 1.78, "onset_above_band_gap_eV": 0.02, "onset_of_direct_absorption_at_10_per_μm_eV": 1.93, "direct_absorption_at_589_nm_per_μm": 7.8, "efficiency_of_an_ideal_solar_cell_0.5_μm_thick_by_direct_absorption_percent": 27.1}, "structure": {"cell": {"a": 4.12, "b": 13.814, "c": 14.191}, "sites": [["K", "4c", 0, 0.1165, 0.25], ["Ag", "4c", 0, 0.8408, 0.25], ["Pu", "8f", 0, 0.3698, 0.0627], ["S", "4a", 0, 0, 0], ["S", "4c", 0, 0.4451, 0.25], ["S", "8f", 0, 0.2612, 0.604]], "relaxed_in": "r²SCAN", "starting_structure": "a calculated one from the Alexandria database"}, "ground_state": {"method": "r²SCAN", "program": "dft", "energy_above_hull_meV_per_atom": 6, "magnetic_order": "antiferromagnetic", "kind_of_order_is_decided_in_this_method": false}, "notes_on_the_results": {"notes": ["Every transition is moved up by 1.21 eV, which makes the least direct gap 1.77 eV, as in HSE06. That is also its band gap, to within 0.02 eV.", "The transition across r²SCAN's least direct gap is weak: its Kane energy 2|p|²/m is 0.02 eV, as a mean over polarisations (0.00 along a, 0.00 along b and 0.05 along c). The first transition at that point whose mean Kane energy is 1 eV or more lies 2.65 eV higher.", "Some polarisation reaches 1 per μm at 1.77 eV, and at 1.88 eV all of them do, a spread of 0.11 eV. By axis, it is first reached at 1.88 eV along a, 1.78 eV along b and 1.77 eV along c.", "Up to 9 eV, the mean ε₂, smoothed by 0.1 eV, has peaks of 2.7 at 2.0 eV, 2.3 at 2.4 eV, 4.8 at 4.3 eV and 6.5 at 5.8 eV.", "Light of 589 nm lies above the direct gap, so the index there is the real part of a complex one, which we haven't tested and which can change fast with the wavelength. The mean index doesn't rise from 656 nm to 486, where it is 3.00 and 2.52, so it has no Abbe number.", "Sunlight (AM1.5G) offers 20.7 mA/cm² above the band gap of 1.76 eV, of which a film 500 nm thick on a mirror, with no reflection at its front, absorbs 20.1. With only the radiative loss of a perfect absorber with that gap, a film's efficiency would be 27.1%. That is as uncertain as the absorption near the edge.", "The shift exceeds the gap that it corrects, so the strength of the absorption near the edge is uncertain. Where that absorption is strong, the index is uncertain too, even at long wavelengths. In a magnet one shift for all transitions is crude, and those within an ion's own shell, which colour many such crystals, are missing. With Pu, spin–orbit coupling could lower the edge by anything from almost nothing to about 1.2 eV, and no value from this spectrum is corrected for that. If p, d or f levels of Pu form a band edge, spin–orbit coupling mixes them, which can brighten a weak or forbidden transition, though not one that parity forbids, and can shrink the spread between polarisations. r²SCAN misplaces the f levels of Pu, so the transitions from or to them are unreliable.", "The remaining notes are on the crystal's structure and ground state.", "The ground state's moments on plutonium are the spins alone, without the orbital moments that spin–orbit coupling brings. The real moments on plutonium, and their order, may be quite different, or they may vanish.", "The magnetic order is undecided, since the lowest states are too close to rank with confidence.", "The gap depends on the order: in r²SCAN and on the same k-points, another state, with a net moment of 10.0 μB per formula unit, has a gap that is 0.40 eV narrower.", "The ground state's band edges weren't searched for again with spin–orbit coupling, so its gap with that may be too wide."]}, "run_times": {"this_property": ["HSE06 single point with band energies, 2 runs (32 atoms, 10 k-points, bands at 9 k-points, spin-polarised): 21 to 24 min each on 32 vCPUs (Intel Xeon).", "PBEsol+U single point, 2 runs (32 atoms, 4 k-points, spin-polarised): 49 s to 2.4 min each on 4 vCPUs (Intel Xeon).", "PBEsol+U search for the lowest filling of the orbitals (32 atoms, 4 k-points, spin-polarised, light settings): 13 min on 4 vCPUs (Intel Xeon).", "r²SCAN single point with independent-particle optics, 2 runs (32 atoms, 48 k-points, spin-polarised): 2.4 min (1 k-point for the optics, 144 empty bands) and 69 min (242 empty bands, k·p interpolation between the k-points) on 16 vCPUs (Intel Xeon).", "Together these used 44 vCPU-hours."]}}